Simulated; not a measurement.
{"formula": "LiAgCoCl6", "space_group": "C2/c", "property": "magnetic ground state among collinear orders", "method": {"name": "r²SCAN+U (U = 2.3 eV on Co)", "program": "dft", "known_error": "On oxides and halides with a U in our tests, it told rightly whether a magnet has a net moment or is an antiferromagnet in 158 of 184, missed measured ordered moments by 0.3 μB on average, and gave an order to 10 of 11 that really have none. Its competing phases and elements may have used any of our builds. Put on one zero, their energies agreed within 0.13 meV per atom in nine of ten, but about one magnetic run in fifty ended in another state."}, "notes": ["The moments are spins alone, and a site's is that within a sphere whose radius is about 0.4 of its atom's shortest bond.", "A label such as Cl3 counts that element's sites, in the structure's order."], "caution": "Some of these results are doubtful; see the notes after them.", "values": {"magnetic_order": "antiferromagnetic", "kind_of_order_is_decided_in_this_method": true, "net_moment_μB_per_formula_unit": 0.0, "site_moments_μB": {"Ag": [0.06, -0.06], "Co": [2.41, -2.41], "Cl3": [0.03, -0.03]}, "list_of_orders": [{"order": "parallel spins on Co with Ag opposed", "energy_meV_per_magnetic_atom": 0}, {"order": "the ground state's order (spins opposed in 2/3 of the Co–Co pairs at 6.18 Å and 2/3 at 6.64 Å)", "energy_meV_per_magnetic_atom": 51}, {"order": "spins opposed in none of the Co–Co pairs at 6.18 Å and all at 6.64 Å", "energy_meV_per_magnetic_atom": 91}, {"order": "spins opposed in 2/3 of the Co–Co pairs at 6.18 Å and 1/3 at 6.64 Å", "energy_meV_per_magnetic_atom": 100}]}, "structure": {"cell": {"a": 6.135, "b": 10.985, "c": 11.261, "beta": 93.33}, "sites": [["Li", "4e", 0, 0.3509, 0.25], ["Ag", "4a", 0, 0, 0], ["Co", "4e", 0, 0.691, 0.25], ["Cl", "8f", 0.1651, 0.4786, 0.8716], ["Cl", "8f", 0.1692, 0.1539, 0.878], ["Cl", "8f", 0.2026, 0.1924, 0.3607]], "relaxed_in": "r²SCAN+U (U = 2.3 eV on Co)", "starting_structure": "a calculated one from the Alexandria database"}, "ground_state": {"method": "r²SCAN+U", "program": "dft", "energy_above_hull_meV_per_atom": 90}, "notes_on_the_results": {"notes": ["By their coarse meshes of k-points, the list's energies can be several meV off.", "The crystal's relaxation began in space group P-31c with 18 atoms in the primitive cell, and didn't keep that symmetry.", "Spins are parallel out to 6.14 Å, and opposed in all of the Co–Co pairs at 6.29 Å and in all at 6.39 Å. The spins form alternating (100) layers, 3.1 Å apart.", "This is the lowest state found from 13 collinear starts. The list's distances and energies, per Co, are from rougher runs with fewer k-points, on the structure relaxed from parallel spins. With the two compared states relaxed and with the full k-points, this state lies 9.9 meV per Co below the state whose large Co spins are parallel. The list leaves out the state without moments, which lies at +804.", "This order ends lower than in the list, after a relaxation that strains the crystal by up to 3.2% and shifts atoms by up to 0.32 Å.", "The electrons with a U may settle in several states, and this is the lowest that a search found in this cell.", "The crystal comes out as a metal with its U, which suits insulators: a U favours moments, and an order of charges or orbitals that would open a gap can be missed."]}}